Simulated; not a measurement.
{"formula": "Na3Cr4F12", "space_group": "R-3", "property": "refractive index and optical absorption", "method": {"name": "r²SCAN+U by independent particles, moved to HSE06's gap, without excitons, local fields, phonons or spin–orbit coupling", "program": "dft", "known_error": "We have no test on magnets, and in our tests on 54 other crystals with direct gaps over 1.2 eV, it missed the refractive index measured below the gap by 3% on average."}, "notes": ["The onsets share the error of HSE06's gap. In our tests on 44 magnetic insulators of 3d metals, HSE06 missed the measured gap, mostly an edge of absorption, by 0.7 eV on average, and was usually too wide.", "Coordinates of k are in the reciprocal axes of the conventional cell.", "The remaining notes are on the crystal's structure and ground state.", "In our tests on five chlorides and bromides, the gap in r²SCAN with a U was up to 1.5 eV too narrow. We have tested no fluoride, whose gap may be several eV too narrow.", "r²SCAN+U can choose the wrong magnetic order, or give one to a crystal that really has none."], "caution": "Some of these results are doubtful; see the notes after them.", "values": {"refractive_index_at_long_wavelengths": 1.66, "electronic_permittivity": 2.75, "refractive_index_at_589_nm": 1.89, "refractive_index_at_589_nm_by_polarisation": {"across c": 1.9, "along c": 1.89}, "birefringence_at_long_wavelengths": 0.003, "birefringence_at_589_nm": 0.009, "abbe_number": null, "onset_of_direct_absorption_at_1_per_μm_eV": 2.63, "onset_above_band_gap_eV": 0.0, "onset_of_direct_absorption_at_10_per_μm_eV": 2.65, "direct_absorption_at_589_nm_per_μm": 0, "efficiency_of_an_ideal_solar_cell_0.5_μm_thick_by_direct_absorption_percent": 10.0}, "structure": {"cell": {"a": 11.144, "c": 6.915}, "sites": [["Na", "9d", 0.5, 0, 0.5], ["Cr", "3a", 0, 0, 0], ["Cr", "9e", 0.5, 0, 0], ["F", "18f", 0.028, 0.1561, 0.1552], ["F", "18f", 0.036, 0.2793, 0.5527]], "relaxed_in": "r²SCAN+U (U = 1 eV on Cr)", "starting_structure": "a calculated one from the Alexandria database"}, "ground_state": {"method": "r²SCAN+U", "program": "dft", "energy_above_hull_meV_per_atom": 49, "magnetic_order": "ferromagnetic"}, "notes_on_the_results": {"notes": ["Every transition is moved up by 1.35 eV, which makes the least direct gap 2.63 eV, as in HSE06. That is also its band gap.", "The transition across r²SCAN+U's least direct gap, at a point near k = (0.55, −0.47, 0.17), is weak: its Kane energy 2|p|²/m is 0.12 eV, as a mean over polarisations (0.12 across c and 0.11 along c). No transition at that point up to 3.0 eV higher has a mean Kane energy of 1 eV. But absorption is strong just above that gap, so the transition across the least direct gap doesn't describe the edge.", "Up to 10 eV, the mean ε₂, smoothed by 0.1 eV, has peaks of 7.1 at 2.8 eV, 0.24 at 4.4 eV and 0.65 at 8.6 eV.", "The mean index rises by 0.6787 from 656 to 486 nm, for an Abbe number of 1.3, which doesn't count, since the crystal absorbs at or near those wavelengths.", "Sunlight (AM1.5G) offers 4.7 mA/cm² above the band gap of 2.63 eV, of which a film 500 nm thick on a mirror, with no reflection at its front, absorbs 4.7. With only the radiative loss of a perfect absorber with that gap, a film's efficiency would be 10.0%. That is as uncertain as the absorption near the edge.", "The shift exceeds the gap that it corrects, so the strength of the absorption near the edge is uncertain. Where that absorption is strong, the index is uncertain too, even at long wavelengths. In a magnet one shift for all transitions is crude, and those within an ion's own shell, which colour many such crystals, are missing.", "The remaining notes are on the crystal's structure and ground state.", "The lowest calculated mixture of competing phases rests on the fitted energy of Cr, with which that metal's compounds are usually off by 0.1 eV for each of its atoms, and seldom by over 0.3. Alloys and other metal-rich compounds of Cr are left out in r²SCAN+U, and one of them might lower the mixture."]}, "run_times": {"this_property": ["HSE06 single point with band energies (19 atoms, 3×3×3 k-mesh, bands at 5 k-points, spin-polarised): 61 s on 16 vCPUs (Intel Xeon).", "r²SCAN+U single point with independent-particle optics (19 atoms, 256 k-points, 166 bands, k·p interpolation between the k-points, spin-polarised): 84 s on 16 vCPUs (Intel Xeon).", "r²SCAN+U single point with independent-particle optics (19 atoms, 256 k-points, 1 k-point for the optics, 45 empty bands, spin-polarised): 79 s on 16 vCPUs (Intel Xeon).", "Together these used 60 vCPU-minutes."]}}